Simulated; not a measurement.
{"step": "MoO(NH)(OH)* → MoO(OH)N* + H*", "face": "β-Mo₂N(001)", "about": "Part of a network of reactions for the thermal atomic layer deposition of Mo2N on itself. The slab was cut from the crystal at rev-vdW-DF2's lattice (a = 4.244, c = 7.987 Å), and is 10.3 Å thick, with its lowest 67% of atoms held and Mo and N outermost. In rev-vdW-DF2 it had the lowest surface energy of 12 endings with the film's own formula, of 8 low-index faces that aren't polar, each in its smallest cell. In rev-vdW-DF2's tests of this slab with Cl, CO and an adatom, a finer k-mesh than the energies' moved an energy of adsorption by up to 0.03 eV (1.3%), a wider cell (where the site was the same) by 0.01 eV (0.4%), and more held layers by 0.01 eV (0.6%), where the percentages are of those energies' mean size. In rev-vdW-DF2 3.5% of the bulk crystal's phonon modes are imaginary, down to 125i cm⁻¹, so it may distort, though this slab didn't. By that functional's static energies this ending would take up more N wherever the film is stable, so a lone fragment here binds to a face that would probably be partly covered. Vibrations are taken on a rigid slab, so by the reduced mass the stretch of a bond to one of its N, other than H's, can be a quarter or more too low. The film is taken to be this form of the crystal, though it may grow in another, or be amorphous.", "method": "Plane-wave PAW DFT in our DFT code. rev-vdW-DF2 made the structures and vibrations, from starts that learned potentials proposed, and r²SCAN+rVV10, optB88-vdW and RPBE are single points on those structures. optB88-vdW is close kin to rev-vdW-DF2, so their agreement shows little, and RPBE has no dispersion, so it binds large fragments too weakly. A star marks what is adsorbed. Each fragment is alone in its cell on a clean face, where a film that grows is crowded and rough. Energies are electronic, with no zero-point energy unless they say so. The slab is Mo72N36, with its lowest 72 atoms held, in a cell of 1.08 nm² by 27.5 Å, with a dipole correction. Its k-mesh is 2×2 shifted for structures and 3×3 shifted for energies, which are extrapolated from a Gaussian smearing of 0.2 eV. Each energy had a search for lower electronic states. rev-vdW-DF2's also tested for a magnet, and the other methods have spin only where it found one. Wavenumbers are with the slab held still, so by the reduced mass the stretch of a bond to one of its atoms is too low, by up to about half where that atom is much the lighter. Reactants and products are each at their lowest found, and apart, from runs that aren't among those timed here. Atoms count as bonded within 1.22 times the sum of their covalent radii plus 0.1 Å, and hollows of different stacking aren't told apart.", "search": "The learned potential PET-MAD began 18 scans and 40 guesses with the bonds half made, and refined the lowest, which it also tried at 24 other places. Another learned potential climbed from 32 copies of the lowest tops. DFT tried 3 of the lowest paths, and a lower one may exist. Moves between sites and conformers are taken to be faster than the step. One calculator jumped between all these structures, which is the likely cause of any warning on its trajectory's energy.", "known_errors": ["Against 15 barriers of small molecules on Ru, Rh, Ir and NiAl, derived from measurements (three are those of functionals that match molecular beams, one of them RPBE), the mean absolute error was 0.41 eV (46% of the mean size) in rev-vdW-DF2, 0.50 (55%) in r²SCAN+rVV10, 0.35 (39%) in optB88-vdW and 0.16 (18%) in RPBE. On average rev-vdW-DF2 put the 7 from the gas 0.56 eV (77%) too low, the 5 splittings on the surface 0.29 eV (31%) too low and the 3 recombinations 0.28 eV (22%) too high. In rev-vdW-DF2, 29 differences between them of over 0.2 eV (0.87 on average) were 58% off, and 86% had the right sign. So rev-vdW-DF2 missed our pass mark (0.2 eV and 25%, with differences under 50% off and 85% right in sign). RPBE met it. Trends between faces are barely tested. No measured case had a halogen, a precursor or a large ligand, or was on Mo or a silicide.", "In all 26 whole reactions that were checked against tabulated enthalpies (of metal halides, carbonyls and RuO₄), all four methods put the way from the gaseous precursor to the film too far uphill, by a mean 1.6 to 1.9 eV a molecule (47% to 57% of the mean size). Their spread doesn't show this error, and how it's shared among the steps is unknown.", "A random 162 steps were searched again on PET-MAD alone, about three times as hard and from another seed. In rev-vdW-DF2 its top was over 0.1 eV lower (about 14% of a typical barrier) in 24, and that much higher in 11. Only 10 of the lower ones were converged saddles that lead to the products, and those were at most 0.5 eV lower.", "As a test of the program alone, VASP made r²SCAN+rVV10 single points on the same structures for 1099 steps of smaller fragments without spin. Its barriers differed from our DFT code's by a mean 0.004 eV (0.6% of their mean size), and by at most 0.03."], "outcome": "The top is a saddle that was converged on DFT's forces, with a negative curvature along its mode. DFT relaxations from its two sides gave the structures before and after it. Those could stop at 0.05 eV/Å, so either may be a shelf and no true minimum.", "top_above_the_reactants_eV": {"rev-vdW-DF2": 0.91, "r²SCAN+rVV10": 0.94, "optB88-vdW": 0.95, "RPBE": 0.91, "range": "0.04 eV, 4% of their mean size (0.04 eV without RPBE)"}, "reaction_energy_eV": {"rev-vdW-DF2": -0.17, "r²SCAN+rVV10": -0.16, "optB88-vdW": -0.14, "RPBE": -0.23, "range": "0.09 eV, 51% of their mean size (0.03 eV without RPBE)", "signs": "agree"}, "rates": {"about": "By transition-state theory, at kT/h over the highest in free energy of the top and the two sides, with no tunnelling, diffusion or count of equivalent paths. Where two fragments meet, a constant is per site, and is to be multiplied by both coverages. The adsorbate's atoms vibrate harmonically on a rigid slab, with imaginary modes and those under 50 cm⁻¹ raised to that, which understates the entropy of what is loosely bound.", "°C": [200, 300, 400], "forward": {"rev-vdW-DF2_zero_point_change_to_the_top_eV": -0.16, "rev-vdW-DF2_prefactor_over_the_top_at_300_°C_per_s": "6.2e+12", "log10_rate_constant_per_s": {"rev-vdW-DF2": [4.7, 6.2, 7.2], "r²SCAN+rVV10": [4.4, 5.9, 7.0], "optB88-vdW": [4.3, 5.8, 6.9], "RPBE": [4.8, 6.2, 7.2], "range": [0.5, 0.4, 0.3], "range_without_RPBE": [0.4, 0.4, 0.3]}}, "backward": {"rev-vdW-DF2_zero_point_change_to_the_top_eV": 0.02, "rev-vdW-DF2_prefactor_over_the_top_at_300_°C_per_s": "2.3e+12", "log10_rate_constant_per_s": {"rev-vdW-DF2": [0.6, 2.7, 4.1], "r²SCAN+rVV10": [0.5, 2.6, 4.0], "optB88-vdW": [0.6, 2.7, 4.1], "RPBE": [0.1, 2.2, 3.7], "range": [0.5, 0.5, 0.4], "range_without_RPBE": [0.1, 0.1, 0.1]}}}, "in_rev-vdW-DF2": {"apart": {"MoO(NH)(OH)*": "Mo to 4 Mo; N to 1 Mo; O to 1 Mo (×2)", "MoO(OH)N*": "Mo to 4 Mo; N to 2 Mo; O to 1 Mo", "H*": "H to 4 Mo"}, "along_the_path": {"before": {"eV_against_the_top_on_the_structures_mesh": -0.9, "parting_N2–H3_Å": 1.03, "bonded": "Mo to 4 Mo; N to 1 Mo; O to 1 Mo (×2)"}, "top": {"eV_against_the_top_on_the_structures_mesh": 0.0, "parting_N2–H3_Å": 1.41, "bonded": "Mo to 4 Mo; N to 1 Mo; H to 1 Mo; O to 1 Mo (×2)"}, "after": {"eV_against_the_top_on_the_structures_mesh": -0.97, "parting_N2–H3_Å": 2.85, "bonded": "Mo to 4 Mo; N to 1 Mo; H to 4 Mo; O to 1 Mo (×2)"}}, "at_the_top": {"bonds_to_the_slab_Å": {"Mo1–Mo(s)": [2.67, 2.75, 2.83, 3.14], "N2–Mo(s)": [2.08], "H3–Mo(s)": [1.88], "O4–Mo(s)": [2.15], "O6–Mo(s)": [1.98]}, "own_bonds_Å": {"Mo1–N2": 1.79, "Mo1–O4": 2.08, "O4–H5": 0.97, "Mo1–O6": 1.88}, "bader_charge_e": -1.2, "bader_charges_e": {"Mo1": 1.39, "N2": -0.97, "H3": 0.0, "O4": -1.16, "H5": 0.56, "O6": -1.01}, "work_function_eV": {"clean": 4.15, "with_it": 4.24}, "d_band_centre_of_the_bonded_atoms_when_clean_eV": -0.3, "largest_move_of_a_slab_atom_Å": 0.2, "wavenumbers_cm-1": "1252i 104 124 171 208 218 325 344 393 440 458 552 593 656 746 778 1299 3658", "structure_Å": "Mo1 0.00 0.00 1.72; N2 1.31 1.21 1.81; H3 2.45 1.70 1.14; O4 1.05 -1.77 1.97; H5 1.88 -1.73 2.47; O6 -1.59 1.00 1.85; Mo(s) -1.69 -1.71 -0.31; Mo(s) 1.29 1.24 -0.26; Mo(s) -1.69 1.15 -0.12; Mo(s) 1.16 -1.75 -0.18"}}, "run_times": ["a search for a fragment's poses with the learned potential PET-MAD (114 atoms): 1,010 s on 16 vCPUs (AMD EPYC).", "a search for a step's saddles with the learned potential PET-MAD (114 atoms): 3,242 s on 16 vCPUs (Intel Xeon).", "rev-vdW-DF2 search for a saddle and its ends in our DFT code, with the learned potential PET-MAD choosing the steps (114 atoms): 3,088 s on 16 vCPUs (Intel Xeon).", "rev-vdW-DF2 relaxation of a slab in our DFT code (108 atoms): 56 s on 16 vCPUs (AMD EPYC).", "rev-vdW-DF2 single point on a slab in our DFT code, with a search for lower electronic states, 3 runs (108 to 114 atoms): 31 to 1,487 s each on 16 vCPUs (AMD EPYC, Intel Xeon).", "r²SCAN+rVV10 single point on a slab in our DFT code, with a search for lower electronic states, 2 runs (108 to 114 atoms): 227 to 283 s each on 16 vCPUs (AMD EPYC).", "optB88-vdW single point on a slab in our DFT code, with a search for lower electronic states, 2 runs (108 to 114 atoms): 82 to 95 s each on 16 vCPUs (AMD EPYC, Intel Xeon).", "RPBE single point on a slab in our DFT code, with a search for lower electronic states, 2 runs (108 to 114 atoms): 122 to 261 s each on 16 vCPUs (Intel Xeon).", "searches for saddles and their ends with a learned potential, and not DFT (114 atoms): 23 s on one shared H100.", "rev-vdW-DF2 force constants of an adsorbate by finite differences in our DFT code (114 atoms): 648 s on 16 vCPUs (AMD EPYC)."]}